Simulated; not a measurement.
{"formula": "Ce3Ni2Si4", "space_group": "C2/m", "property": "relaxed structure and formation energy", "method": {"name": "r²SCAN", "program": "dft", "known_error": "On alloys and other crystals with few anions or none in our tests, it missed measured formation enthalpies by 0.05 eV per atom and volumes by 1.5% on average. Its competing phases and elements may have used any of our builds. Put on one zero, their energies agreed within 0.13 meV per atom in nine of ten, but about one magnetic run in fifty ended in another state."}, "notes": ["A learned potential took the relaxation's first steps, and DFT finished it. No distortion of lower symmetry was looked for, except any that an order of spins or orbitals brings, so the crystal may be unstable against one.", "The hull is built from a list of measured and predicted phases of these elements, in the same method. Most of those were relaxed by a learned potential and then loosely by DFT, which in a few left the potential's cell as it was.", "In our tests the cohesive energies of 22 transition metals missed by 0.4 eV per atom on average, and a compound carries its elements' errors in proportion.", "The states at the Fermi level are averaged over about 0.1 eV.", "A label such as Ce1 counts that element's sites, in the structure's order.", "The formation energy is relative to fcc Ce, ferromagnetic fcc Ni and diamond Si.", "Our list of phases has no other structure of this formula, so none was compared.", "r²SCAN leaves the 4f electron of trivalent Ce at the Fermi level, which can make an insulator a metal. A partly filled 4f shell has several states in r²SCAN, and a calculation can end in one that is up to 0.1 eV per atom above the lowest.", "r²SCAN can give a metal moments that are too large, or that the real one lacks, and can choose the wrong order.", "The moment on Ce is the spin alone, without the orbital moment, which opposes the spin and is usually larger."], "structure": {"cell": {"a": 10.919, "b": 4.055, "c": 8.095, "beta": 99.12}, "sites": [["Ce", "2a", 0, 0, 0], ["Ce", "4i", 0.3363, 0, 0.3377], ["Ni", "4i", 0.3919, 0, 0.7213], ["Si", "4i", 0.0571, 0, 0.3825], ["Si", "4i", 0.2805, 0, 0.9341]], "relaxed_in": "r²SCAN", "before_relaxation": {"source": "a calculated one from the Alexandria database", "space_group": "C2/m", "cell": {"a": 10.753, "b": 4.055, "c": 8.043, "beta": 100.38}, "sites": [["Ce", "2a", 0, 0, 0], ["Ce", "4i", 0.3356, 0, 0.3363], ["Ni", "4i", 0.3926, 0, 0.7213], ["Si", "4i", 0.057, 0, 0.3843], ["Si", "4i", 0.2799, 0, 0.9364]]}}, "values": {"formation_energy_eV_per_atom": -0.806, "energy_above_hull_meV_per_atom": 4, "cohesive_energy_eV_per_atom": 5.24, "band_gap_eV": 0.0, "states_at_fermi_level_per_eV_per_atom": 1.14, "unenhanced_sommerfeld_coefficient_mJ_per_K2_per_mol_of_atoms": 2.69, "density_g_per_cm3": 6.1, "volume_Å3_per_atom": 19.66, "magnetic_order": "antiferromagnetic", "kind_of_order_is_decided_in_this_method": true, "net_moment_μB_per_formula_unit": 0.0, "dimensions_of_bonding": 3, "is_polar": false, "nearest_neighbours_Å": {"Ni–Si": 2.26, "Ce–Si": 3.06, "Ce–Ni": 3.07}, "neighbours": {"Ce1": "8 Si (2 at 3.06, 4 at 3.12 and 2 at 3.19 Å) and 4 Ni at 3.12 Å", "Ce2": "4 Ni (1 at 3.07, 1 at 3.08 and 2 at 3.19 Å) and 8 Si at 3.11 to 3.23 Å", "Ni": "3 Si (1 at 2.26 and 2 at 2.30 Å) and 6 Ce at 3.07 to 3.19 Å", "Si1": "2 Ni at 2.30 Å, 1 Si at 2.43 Å and 6 Ce (1 at 3.06, 2 at 3.12 and 3 at 3.13 Å)", "Si2": "1 Ni at 2.26 Å, 2 Si at 2.43 Å and 6 Ce at 3.11 to 3.23 Å"}, "lowest_mixture_of_other_formulas": [{"formula": "Ce2NiSi3", "space_group": "P6/mmm", "share_of_atoms": 0.667, "formation_energy_eV_per_atom": -0.844, "structure_is_by_analogy": true}, {"formula": "Ce3Ni4Si4", "space_group": "Immm", "share_of_atoms": 0.204, "formation_energy_eV_per_atom": -0.781, "structure_is_from": "the Materials Project"}, {"formula": "Ce3Ni2Si2", "space_group": "R-3m", "share_of_atoms": 0.13, "formation_energy_eV_per_atom": -0.687, "structure_is_by_analogy": true}], "energy_above_that_mixture_meV_per_atom": 4}, "notes_on_the_results": {"notes": ["The relaxed crystal is itself among the listed phases, one from Alexandria."]}, "run_times": {"relaxation_and_ground_state": ["The learned potential PET-OMat, first guess at the structure, which DFT may not use (9 atoms): 8 s on 4 vCPUs (AMD EPYC).", "r²SCAN single point, 2 runs (9 atoms): 16 s (60 k-points, spin-polarised) and 16 s (240 k-points, light settings) on 4 vCPUs (Intel Xeon).", "r²SCAN single point, 16 runs (spin-polarised): from 12 s (9 atoms, 240 k-points, light settings) to 98 s (18 atoms, 288 k-points) on 16 vCPUs (Intel Xeon), summing to 9.6 min.", "r²SCAN relaxation, 2 runs (spin-polarised): 23 s (9 atoms, 243 k-points, 6 steps) and 2.5 min (18 atoms, 288 k-points, 5 steps) on 16 vCPUs (Intel Xeon).", "r²SCAN single point with band energies (18 atoms, 288 k-points, bands at 357 k-points, spin-polarised): 3.7 min on 16 vCPUs (Intel Xeon).", "Together these used 4.4 vCPU-hours."]}}